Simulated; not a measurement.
{"series": "Responses to fields and strains: HfO2 with 1 Be on cation sites and 1 anion vacancy, in a cell of 32 formula units, as a (001) film", "what_changes": "the strain", "about": "These values are gathered from the members' own records, and the series may have further members that aren't given here. A pair of members is compared in the methods that have both. The methods disagree on it if two put it in opposite orders, each by more than any stated margin, and it's otherwise too close to tell if one is within that margin. Signs are counted likewise. A percentage is null where the mean size is within the margin. Agreement between methods doesn't show that they're right.", "quantities": [{"quantity": "the polar phase's static permittivity normal to the film", "methods_and_checks": ["DFT, for one domain at 0 K, from structures that the learned potential PET-MAD proposed. Each functional has its own relaxations. Against measurements, the static permittivity of stress-free cells in r²SCAN+rVV10 had errors of −31 to +145% (8 values) in HfO2 and its alloys and −11 to +27% (6 values) in ZrO2 and its alloys."], "members": [{"member": "-2%", "r²SCAN+rVV10": 21.1, "r²SCAN": 21.7, "PBEsol": 22.6, "LDA": 21.9}, {"member": "0%", "r²SCAN+rVV10": 21.8, "r²SCAN": 22.7, "PBEsol": 23.1, "LDA": 21.8}, {"member": "2%", "r²SCAN+rVV10": 23.7, "r²SCAN": 25.4, "PBEsol": 25.3, "LDA": 23.1}], "agreement": {"margin": 0.2, "all methods": {"on_each_member's_sign": {"agree": 3, "disagree": 0}, "on_each_pair's_order": {"agree": 2, "disagree": 0, "too_close_to_tell": 1}}, "r²SCAN against r²SCAN+rVV10": {"on_each_member's_sign": {"agree": 3, "disagree": 0}, "on_each_pair's_order": {"agree": 3, "disagree": 0}, "mean_difference": 1.07, "mean_absolute_difference_as_percent_of_the_mean_size": 4.8, "mean_absolute_difference_in_changes_between_members_as_percent_of_their_mean_size": 42.3}, "PBEsol against r²SCAN+rVV10": {"on_each_member's_sign": {"agree": 3, "disagree": 0}, "on_each_pair's_order": {"agree": 3, "disagree": 0}, "mean_difference": 1.47, "mean_absolute_difference_as_percent_of_the_mean_size": 6.6, "mean_absolute_difference_in_changes_between_members_as_percent_of_their_mean_size": 11.5}, "LDA against r²SCAN+rVV10": {"on_each_member's_sign": {"agree": 3, "disagree": 0}, "on_each_pair's_order": {"agree": 2, "disagree": 0, "too_close_to_tell": 1}, "mean_difference": 0.0667, "mean_absolute_difference_as_percent_of_the_mean_size": 2.1, "mean_absolute_difference_in_changes_between_members_as_percent_of_their_mean_size": 53.8}}}, {"quantity": "the polar phase's e33, in C/m²", "methods_and_checks": ["DFT, for one domain at 0 K, from structures that the learned potential PET-MAD proposed. Each functional has its own relaxations. Signs are for an axis along the polarisation, as counted from the fluorite structure. This quantity wasn't checked against measurements in HfO2 or ZrO2."], "members": [{"member": "-2%", "r²SCAN": -0.94, "PBEsol": -1.1, "LDA": -1.36}, {"member": "0%", "r²SCAN": -1.57, "LDA": -1.77}, {"member": "2%", "r²SCAN+rVV10": -2.32, "r²SCAN": -2.39, "PBEsol": -2.33, "LDA": -2.31}]}, {"quantity": "the polar phase's d33 with its plane clamped, in pm/V", "methods_and_checks": ["DFT, for one domain at 0 K, from structures that the learned potential PET-MAD proposed. Each functional has its own relaxations. Signs are for an axis along the polarisation, as counted from the fluorite structure. This quantity wasn't checked against measurements in HfO2 or ZrO2."], "members": [{"member": "-2%", "r²SCAN": -2.3, "PBEsol": -2.84, "LDA": -3.44}, {"member": "0%", "r²SCAN": -4.21, "PBEsol": -4.62, "LDA": -4.83}, {"member": "2%", "r²SCAN+rVV10": -7.04, "r²SCAN": -7.6, "PBEsol": -7.58, "LDA": -7.03}]}, {"quantity": "the tetragonal phase's static permittivity normal to the film, with its fourfold axis in the film's plane", "methods_and_checks": ["DFT, for one domain at 0 K, from structures that the learned potential PET-MAD proposed. Each functional has its own relaxations. Against measurements, the static permittivity of stress-free cells in r²SCAN+rVV10 had errors of −31 to +145% (8 values) in HfO2 and its alloys and −11 to +27% (6 values) in ZrO2 and its alloys."], "members": [{"member": "-2%", "note": "In every method the tetragonal cell has distorted with the cell's own period, and only 59 to 66% of the Hf and Zr that could have eight bonds keep them. That can halve its permittivity.", "r²SCAN+rVV10": 36.8, "r²SCAN": 38.0, "PBEsol": 38.0, "LDA": 38.3}, {"member": "0%", "note": "In every method the tetragonal cell has distorted with the cell's own period, and only 37 to 44% of the Hf and Zr that could have eight bonds keep them. That can halve its permittivity.", "r²SCAN+rVV10": 34.8, "r²SCAN": 37.1, "PBEsol": 37.2, "LDA": 34.3}], "agreement": {"margin": 0.4, "all methods": {"on_each_member's_sign": {"agree": 2, "disagree": 0}, "on_each_pair's_order": {"agree": 1, "disagree": 0}}, "r²SCAN against r²SCAN+rVV10": {"on_each_member's_sign": {"agree": 2, "disagree": 0}, "on_each_pair's_order": {"agree": 1, "disagree": 0}, "mean_difference": 1.75, "mean_absolute_difference_as_percent_of_the_mean_size": 4.9, "mean_absolute_difference_in_changes_between_members_as_percent_of_their_mean_size": 55.0}, "PBEsol against r²SCAN+rVV10": {"on_each_member's_sign": {"agree": 2, "disagree": 0}, "on_each_pair's_order": {"agree": 1, "disagree": 0}, "mean_difference": 1.8, "mean_absolute_difference_as_percent_of_the_mean_size": 5.0, "mean_absolute_difference_in_changes_between_members_as_percent_of_their_mean_size": 60.0}, "LDA against r²SCAN+rVV10": {"on_each_member's_sign": {"agree": 2, "disagree": 0}, "on_each_pair's_order": {"agree": 1, "disagree": 0}, "mean_difference": 0.5, "mean_absolute_difference_as_percent_of_the_mean_size": 2.8, "mean_absolute_difference_in_changes_between_members_as_percent_of_their_mean_size": 100.0}}}, {"quantity": "the monoclinic phase's static permittivity normal to the film, with its long axis (when stress-free) along the film's normal and its twofold axis in the film's plane", "methods_and_checks": ["DFT, for one domain at 0 K, from structures that the learned potential PET-MAD proposed. Each functional has its own relaxations. Against measurements, the static permittivity of stress-free cells in r²SCAN+rVV10 had errors of −31 to +145% (8 values) in HfO2 and its alloys and −11 to +27% (6 values) in ZrO2 and its alloys."], "members": [{"member": "-2%", "r²SCAN+rVV10": 14.3, "r²SCAN": 14.5, "PBEsol": 14.8, "LDA": 14.2}, {"member": "0%", "r²SCAN+rVV10": 14.5, "r²SCAN": 14.8, "PBEsol": 15.1, "LDA": 14.4}], "agreement": {"margin": 0.2, "all methods": {"on_each_member's_sign": {"agree": 2, "disagree": 0}, "on_each_pair's_order": {"agree": 0, "disagree": 0, "too_close_to_tell": 1}}, "r²SCAN against r²SCAN+rVV10": {"on_each_member's_sign": {"agree": 2, "disagree": 0}, "on_each_pair's_order": {"agree": 0, "disagree": 0, "too_close_to_tell": 1}, "mean_difference": 0.25, "mean_absolute_difference_as_percent_of_the_mean_size": 1.7, "mean_absolute_difference_in_changes_between_members_as_percent_of_their_mean_size": null}, "PBEsol against r²SCAN+rVV10": {"on_each_member's_sign": {"agree": 2, "disagree": 0}, "on_each_pair's_order": {"agree": 0, "disagree": 0, "too_close_to_tell": 1}, "mean_difference": 0.55, "mean_absolute_difference_as_percent_of_the_mean_size": 3.8, "mean_absolute_difference_in_changes_between_members_as_percent_of_their_mean_size": null}, "LDA against r²SCAN+rVV10": {"on_each_member's_sign": {"agree": 2, "disagree": 0}, "on_each_pair's_order": {"agree": 0, "disagree": 0, "too_close_to_tell": 1}, "mean_difference": -0.1, "mean_absolute_difference_as_percent_of_the_mean_size": 0.7, "mean_absolute_difference_in_changes_between_members_as_percent_of_their_mean_size": null}}}]}